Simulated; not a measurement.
{"formula": "Fe6NiPt", "space_group": "Cmmm", "property": "optical response and colour of a metal", "method": {"name": "r²SCAN", "program": "dft", "known_error": "In our tests on 21 metals, its reflectance near 633 nm missed the measured one by 4 percentage points in the median, but by 19 to 28 in copper, TiN and AuAl₂, and in an earlier test by 38 in VN."}, "notes": ["The spectrum is that of independent particles, without local fields or spin–orbit coupling. The free electrons' damping isn't calculated, but taken as 0.1 eV. The transitions between bands are smeared by 0.1 eV, and their lifetimes, which would smooth peaks and dips, are left out.", "A reflectance is a flat surface's at normal incidence, and the colour is that of its mirror reflection in daylight. They and ε are means over polarisations. The film is free-standing and has that mean ε, and the sunlight is AM1.5G. The sphere is far smaller than the wavelength, and a value for a range is a mean over photon energy. The dip is the lowest clear local minimum from 390 to 750 nm, and its place is only rough.", "These are the figures of the magnetic order that is given, and can change much with that order. The plasma energy and colour can be far off if the moments are false.", "The lowest plasmon is taken as the first energy at which ε₁ rises through zero with an ε₂ under 2, or under 5 if that zero is sharp. The strongest peak of energy loss can lie far higher. Over 8 eV ε₁ often grazes zero, so the plasmon can be many eV wide, and another zero could have counted. Its energy hasn't been tested against measurement.", "The remaining notes are on the crystal's structure and ground state.", "r²SCAN puts the magnetic metals Cr, Fe and Co too low in energy beside many of their compounds, so one that has been made can seem unstable, most of all where that element is among its competing phases.", "r²SCAN can give a metal moments that are too large, or that the real one lacks, and can choose the wrong order."], "structure": {"cell": {"a": 5.998, "b": 8.136, "c": 4.044}, "sites": [["Fe", "4e", 0.25, 0.25, 0], ["Fe", "4h", 0.2369, 0, 0.5], ["Fe", "4j", 0, 0.2495, 0.5], ["Ni", "2a", 0, 0, 0], ["Pt", "2b", 0.5, 0, 0]], "relaxed_in": "r²SCAN", "starting_structure": "a calculated one from the Alexandria database"}, "values": {"unscreened_plasma_energy_of_free_electrons_eV": 5.91, "least_unscreened_plasma_energy_over_polarisations_eV": 5.71, "polarisation_of_plasmon_and_onset": "none, as they are those of the mean ε", "lowest_plasmon_eV": 13.79, "interband_onset_eV": null, "reflectance_percent": {"450 nm": 52, "550 nm": 54, "633 nm": 60, "650 nm": 61}, "permittivity_at_633_nm": {"ε1": -6.4, "ε2": 16}, "dip_in_reflectance": {"wavelength_nm": 410, "reflectance_percent": 51}, "interband_ε2": {"0.5 eV": 84, "0.75 eV": 57, "1 eV": 31, "1.25 eV": 23, "1.5 eV": 22, "2 eV": 16, "3 eV": 14, "5 eV": 6.1}, "plasmonic_quality_−ε1/ε2_at_633_nm": 0.39, "colour_CIELAB": {"L*": 79, "a*": 2, "b*": 3, "C*": 3}, "sunlight_absorbed_by_an_opaque_piece_percent": 34, "daylight_through_a_10_nm_film_percent": 26, "width_of_hyperbolic_range_eV": 0.0, "absorption_of_a_small_sphere_in_water_um2_per_um3": {"400 to 700 nm": 17, "700 to 1350 nm": 4.6}, "mean_interband_ε2_from_800_to_2500_nm": 41}, "ground_state": {"method": "r²SCAN", "program": "dft", "energy_above_hull_meV_per_atom": 44, "magnetic_order": "ferromagnetic"}, "notes_on_the_results": {"notes": ["The free electrons' plasma energy is 5.91 eV (6.3 along a, 5.7 along b and 5.7 along c). The mean ε₁ first rises through zero at 8.41 eV, but with an ε₂ of 3.1 that is too damped to count as a plasmon. With such a loss a zero counts only if its width is under a fifth of its energy, and this one's width is 4.71 eV. The lowest zero that is sharp, or has little loss, is the plasmon at 13.79 eV.", "The mean ε₂ of the transitions between bands is already over 1 at 0.3 eV, the lowest energy that is looked at, so no onset is given. A clear window, in which it stays under 1 just above the plasmon, is looked for only where the plasmon lies under 5 eV.", "At 633 nm, by axis, ε is −11 + 15i along a, −3.3 + 17i along b and −4.9 + 17i along c. Depending on the polarisation, it reflects 67% along a, 55% along b and 57% along c, a contrast of 11 points by the unrounded values.", "The absorption of a small sphere of it in water has no strong, clear peak between 0.5 and 5 eV, but rises to 86 μm² per μm³ by 5 eV. The sphere's plasmon needs ε₁ near −3.5 and a small ε₂."]}, "run_times": {"this_property": ["r²SCAN single point with independent-particle optics (8 atoms, 864 k-points, 432-point k-mesh for the optics, 151 bands, k·p interpolation between the k-points, spin-polarised): 94 s on 16 vCPUs (AMD EPYC)."]}}